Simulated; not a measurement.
{"formula": "La2NiGeO6", "space_group": "C2/m", "property": "refractive index and optical absorption", "method": {"name": "r²SCAN+U by independent particles, moved to HSE06's gap, without excitons, local fields, phonons or spin–orbit coupling", "program": "dft", "known_error": "We have no test on magnets, and in our tests on 54 other crystals with direct gaps over 1.2 eV, it missed the refractive index measured below the gap by 3% on average."}, "notes": ["In a magnet one shift for all transitions is crude, and those within an ion's own shell, which colour many such crystals, are missing. r²SCAN+U misplaces the f levels of La, so the transitions from or to them are unreliable.", "The onsets share the error of HSE06's gap. In our tests on 44 magnetic insulators of 3d metals, HSE06 missed the measured gap, mostly an edge of absorption, by 0.7 eV on average, and was usually too wide.", "The remaining notes are on the crystal's structure and ground state.", "In our tests on oxides of divalent Mn or Ni, the gap in r²SCAN with a U was mostly too narrow, by up to 1.8 eV.", "r²SCAN+U can choose the wrong magnetic order, or give one to a crystal that really has none."], "values": {"refractive_index_at_long_wavelengths": 2.09, "electronic_permittivity": 4.38, "refractive_index_at_589_nm": 2.13, "refractive_index_at_589_nm_by_polarisation": {"nearly perpendicular to the bc plane": 2.11, "along b": 2.12, "at 3° from c": 2.16}, "birefringence_at_long_wavelengths": 0.045, "birefringence_at_589_nm": 0.047, "abbe_number": 39, "onset_of_direct_absorption_at_1_per_μm_eV": 5.04, "onset_above_band_gap_eV": 0.24, "onset_of_direct_absorption_at_10_per_μm_eV": 5.64, "direct_absorption_at_589_nm_per_μm": 0, "efficiency_of_an_ideal_solar_cell_0.5_μm_thick_by_direct_absorption_percent": 0.0}, "structure": {"cell": {"a": 9.505, "b": 5.469, "c": 5.549, "beta": 125.39}, "sites": [["La", "4i", 0.2498, 0, 0.7443], ["Ni", "2a", 0, 0, 0], ["Ge", "2d", 0, 0.5, 0.5], ["O", "4i", 0.2611, 0, 0.1871], ["O", "8j", 0.0405, 0.2583, 0.3028]], "relaxed_in": "r²SCAN+U (U = 2.4 eV on Ni)", "starting_structure": "a calculated one from the Alexandria database"}, "ground_state": {"method": "r²SCAN+U", "program": "dft", "energy_above_hull_meV_per_atom": 0, "magnetic_order": "antiferromagnetic"}, "notes_on_the_results": {"notes": ["Every transition is moved up by 0.97 eV, which makes the least direct gap 4.83 eV, as in HSE06. The band gap in HSE06 is 4.80 eV, and without phonons nothing is absorbed between the two.", "The transition across r²SCAN+U's least direct gap is forbidden or nearly so: its Kane energy 2|p|²/m is under 0.01 eV. The first transition at that point whose mean Kane energy is 1 eV or more lies 1.67 eV higher.", "Some polarisation reaches 1 per μm at 4.97 eV, and at 5.19 eV all of them do, a spread of 0.22 eV. The first polarisation lies at 36° from b and the last at 19° from a, 90° apart.", "Up to 12 eV, the mean ε₂, smoothed by 0.1 eV, has peaks of 4.6 at 7.4 eV and 6.5 at 9.2 eV."]}, "run_times": {"this_property": ["HSE06 single point with band energies (20 atoms, 24 k-points, bands at 5 k-points, spin-polarised): 40 s on 16 vCPUs (AMD EPYC).", "r²SCAN+U single point with independent-particle optics (20 atoms, 192 k-points, 202 bands, k·p interpolation between the k-points, spin-polarised): 2.3 min on 16 vCPUs (AMD EPYC).", "r²SCAN+U single point with independent-particle optics (20 atoms, 192 k-points, 1 k-point for the optics, 91 empty bands, spin-polarised): 1.9 min on 16 vCPUs (AMD EPYC).", "Together these used 78 vCPU-minutes."]}}